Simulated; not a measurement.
{"what": "Modifying a surface, as before an etch: added F, on W(110), with half a layer of O in threefold hollows (2×1)", "coverage": "12 F atoms in the cell, which is 10.6 per nm², or 3/4 for each (1×1) cell of the unreconstructed face", "series": "The coverage changes, through 4, 8, 12, 16 and 24 in the cell.", "method": "Plane-wave PAW DFT in our DFT code, with a smooth cutoff centred on 570 eV, a Γ-centred 3×3 mesh, a dipole correction, and Gaussian smearing of 0.2 eV, extrapolated to zero. Slabs and gases were relaxed in r²SCAN+rVV10. RPBE and rev-vdW-DF2 are single points on the r²SCAN+rVV10 structures and lattice, and of those only rev-vdW-DF2 has dispersion. The cell keeps the untreated lattice, so a modified layer can be strained. Energies have no zero-point, thermal or spin–orbit terms, and none is a barrier. Each slab's energy had a search for lower electronic states, spin-polarised ones included. Each gas is the lowest of a few shapes, in each functional's own lowest spin, which needn't be the measured ground state.", "starting_surface": "W₆₄O₈, over 113.1 Å². The slab was cut from the bulk crystal, with 4 atomic layers. The lowest 2 are held at the bulk's places.", "search": "Basin hopping with short anneals, on the learned potentials PET-MAD-XS and PET-MAD-S (1.6), which have no spin, tried 13,635 structures, with the added atoms on the surface, in its bonds and beneath it. From the lowest, 400 more were tried on another learned potential. The lowest structures on like materials and with other added elements were also tried here, first on a learned potential. The surface's own atoms could move, but none was added or lost. A structure didn't count if a molecule had come off, if two like added atoms had bonded, if one lay among the held atoms, or if it stood over 6 Å above the starting top. DFT calculated 20 of them and relaxed 13, with PET-MAD-S choosing the optimiser's steps. DFT ranked them without spin, apart from the few that had a search for lower states, and then tried 18 of the others again with spin. The lowest in this cell needn't be the real surface's form, nor one that it can reach.", "known_errors": "This kind's check against measurements passed for structures, and missed for energies and levels. In r²SCAN+rVV10, 25 bond lengths of adatoms on metals, Si and Ge were off by a mean 1.3% (0.03 Å), and the commonest site was right in all 30 layers, though for I on Ni(100) the lowest structure was a rebuilt one, and not the measured overlayer. It overbound H, O, Cl and I on metals by a mean 12% of the bond to the free atom (0.41 eV in 14 cases, against a mark of 8%), and by 28% in the four with a halogen. On those 14, rev-vdW-DF2 erred by 12% and RPBE by 5%. They take the lowest calculated coverage, which can be below the measured one. In r²SCAN+rVV10, eight changes of a work function, ionisation energy or electron affinity were off by a mean 38% (0.51 eV, against a mark of 25%), and 11 of 12 measured signs were right. The largest error was 87% (2.6 eV), for O on diamond, where the search found a rebuilt layer that the real surface needn't have. Against nine measured enthalpies of reactions among main-group gases, the bare electronic energies were off by a mean 2% (0.16 eV) in r²SCAN+rVV10, 8% in RPBE, 5% in rev-vdW-DF2 and 2% in HSE06. Against four of tungsten's fluorides, which also lack spin–orbit coupling, r²SCAN+rVV10 overbound by a mean 7% (0.9 eV). Removal energies haven't been checked against measurements, and aren't etch rates. They can jump by several eV between coverages, with how well the hole heals. Of about 1,600 whose remaining atoms another calculation also reached, a fifth were over 10% lower with the rest in its lowest known form. RPBE's removal energies can be far below the others'. In one test each on Si, TiN and HfO₂, relaxing the slabs in RPBE at its own volume raised them by 1, 5 and 19% (up to 0.65 eV), which closed under a fifth of that difference. A second search, twice as hard and from another seed, ended over 0.05 eV a cell above or below the first in 3 of 78 plain overlayers, and in 33 of 76 rebuilt layers. Those 33 differed by a median 3% of the mean reaction energy (0.04 eV), and four by over 10%. On the same structures and one k-point, VASP differed from our DFT code by a mean 0.7% in both 173 reaction energies (0.01 eV) and 100 removal energies (0.03 eV). Lower structures can still have been missed. A rebuilt layer's shift of levels depends on the structure that its search ended in, which all the methods share. In 76 such layers a second search moved it by a mean 22% (0.24 eV) in r²SCAN+rVV10, and by up to 2 eV, with a change of sign. It moved 78 plain overlayers' shifts by a mean 4%, and seven of those by 0.05 to 0.5 eV.", "lowest_structure_in_r²SCAN+rVV10": "Back bonds broken in the cell: 8. Added atoms that lie beneath a neighbour: 0. The starting surface's adsorbed O counts among its own atoms, so an O's hop to another site also breaks back bonds. Atoms other than H, N, O, S and halogens that lie over 1.2 Å from the starting places that they best match: 1 W (up to 3.9 Å; 1 lifted by over 1.5 Å, and at most 3.4). New bonds among the surface's own atoms: 2 W–O.", "reaction_energies_eV (negative is downhill)": [{"reaction": "1/2 F₂(g) → F(surface)", "mean_from_the_starting_surface": {"r²SCAN+rVV10": -3.74, "RPBE": -3.18, "rev-vdW-DF2": -3.49}, "methods_on_its_sign": "they agree", "mean_from_8_to_12_in_the_cell": {"r²SCAN+rVV10": -3.34, "RPBE": -3.14, "rev-vdW-DF2": -3.21}}, {"reaction": "F(g) → F(surface)", "mean_from_the_starting_surface": {"r²SCAN+rVV10": -4.6, "RPBE": -4.16, "rev-vdW-DF2": -4.67}, "methods_on_its_sign": "they agree"}, {"reaction": "HF(g) → F(surface) + 1/2 H₂(g)", "mean_from_the_starting_surface": {"r²SCAN+rVV10": -0.93, "RPBE": -0.48, "rev-vdW-DF2": -0.78}, "methods_on_its_sign": "they agree"}], "taking_off_an_atom": {"about": "The energy to take one atom of the surface into the gas, alone or with ligands from within 5 Å. PET-MAD-S ranked up to 12 unlike atoms that have enough within that reach, mostly with only their own and the nearest others, and DFT relaxed what the easiest of those left behind. That had no further search, so each value is an upper bound on its reaction's energy in this cell. A lone atom was taken from a modified site. Bonds and moves are net changes, since a like atom can drop into the hole. Only these products were tried.", "from_this_surface": [{"leaves_as": "WF₅(g)", "its_unpaired_electrons_in_r²SCAN+rVV10": 1, "energy_eV": {"r²SCAN+rVV10": 2.32, "RPBE": 1.04, "rev-vdW-DF2": 2.12}, "methods_on_the_sign": "they agree", "bonds_cut": {"W–O": 1}, "its_ligands": "It had 5 of its 5 ligands already.", "atoms_tried": 3, "largest_move_of_the_rest_Å": 0.23}, {"leaves_as": "WO₂F₂(g)", "its_unpaired_electrons_in_r²SCAN+rVV10": 0, "energy_eV": {"r²SCAN+rVV10": 3.41, "RPBE": 2.36, "rev-vdW-DF2": 3.16}, "methods_on_the_sign": "they agree", "bonds_cut": {"W–F": 3, "W–O": 5}, "net_bonds_gained_by_the_rest": {"W–F": 5, "W–W": 1}, "its_ligands": "It had 3 of its 4 ligands, and took 1 from other atoms.", "atoms_tried": 3, "largest_move_of_the_rest_Å": 2.8}, {"leaves_as": "WOF₄(g)", "its_unpaired_electrons_in_r²SCAN+rVV10": 0, "energy_eV": {"r²SCAN+rVV10": 0.93, "RPBE": -0.38, "rev-vdW-DF2": 0.68}, "methods_on_the_sign": "they disagree, though the two with dispersion agree", "bonds_cut": {"W–F": 1, "W–O": 2}, "net_bonds_gained_by_the_rest": {"W–F": 2}, "its_ligands": "It had 5 of its 5 ligands already.", "atoms_tried": 3, "largest_move_of_the_rest_Å": 2.65}], "from_the_starting_surface": [{"leaves_as": "W(g)", "its_unpaired_electrons_in_r²SCAN+rVV10": 6, "energy_eV": {"r²SCAN+rVV10": 9.83, "RPBE": 8.73, "rev-vdW-DF2": 10.1}, "methods_on_the_sign": "they agree", "bonds_cut": {"W–W": 6, "W–O": 1}, "atoms_tried": 2, "largest_move_of_the_rest_Å": 0.37}]}, "the_modified_layer": {"about": "All in r²SCAN+rVV10, as means over each group. For the surface's own atoms, two numbers are the values before and after the modification. Bonds are judged by distance. A back bond joins two of the starting surface's atoms, other than H and terminal groups, and counts as broken once it's 25% longer or another atom has gone into it. ICOHP (more negative for a stronger covalent bond, and not a bond energy) and the bond order ICOBI come from our DFT code's own, still provisional projection, and compare only between bonds of the same elements. Bader's charges are left out where their basins are in doubt. Löwdin's depend on the projection, and show only trends.", "added_atoms": [{"atoms": "5 F, bonded to 1 W", "height_over_those_Å": 0.38, "Bader_charge_e": -0.59, "Löwdin_charge_e": -0.37, "F–W": {"length_Å": 1.845, "ICOHP_eV": -6.81, "ICOBI": 0.81}}, {"atoms": "4 F, bonded to 2 W", "height_over_those_Å": 1.43, "Bader_charge_e": -0.68, "Löwdin_charge_e": -0.45, "F–W": {"length_Å": 2.101, "range_Å": [2.02, 2.15], "ICOHP_eV": -3.0, "ICOBI": 0.32}}, {"atoms": "3 F, bonded to 3 W", "height_over_those_Å": 1.44, "Bader_charge_e": -0.7, "Löwdin_charge_e": -0.45, "F–W": {"length_Å": 2.225, "range_Å": [2.1, 2.32], "ICOHP_eV": -2.06, "ICOBI": 0.21}}], "lowest_and_highest_added_atom_over_the_starting_top_Å": [-0.13, 4.07], "mean_distance_to_the_nearest_like_added_atom_Å": {"F": 2.65}, "the_surface's_atoms": [{"atoms": "11 W, bonded to 1 F of the added atoms", "rise_Å": -0.02, "Bader_charge_e": [0.53, 0.87], "change_of_Löwdin_charge_e": 0.23, "back_bonds_an_atom": {"before": 7.5, "kept": 7.4, "broken": 0.2, "new": {"O": 0.2}}, "kept_back_bonds": {"to": "O, W", "length_Å": [2.591, 2.59], "ICOHP_eV": [-2.69, -2.63], "ICOBI": [0.523, 0.506]}}, {"atoms": "3 W, bonded to 2 F of the added atoms", "rise_Å": -0.01, "Bader_charge_e": [0.47, 0.72], "change_of_Löwdin_charge_e": 0.22, "back_bonds_an_atom": {"before": 7.3, "kept": 6.3, "broken": 1.0}, "kept_back_bonds": {"to": "O, W", "length_Å": [2.657, 2.658], "ICOHP_eV": [-2.55, -2.51], "ICOBI": [0.538, 0.543]}}, {"atoms": "1 lifted W, bonded to 5 F of the added atoms", "rise_Å": 3.43, "Bader_charge_e": [0.38, 3.41], "change_of_Löwdin_charge_e": 1.94, "back_bonds_an_atom": {"before": 7.0, "kept": 1.0, "broken": 6.0}, "kept_back_bonds": {"to": "O", "length_Å": [2.038, 1.914], "ICOHP_eV": [-4.43, -6.46], "ICOBI": [0.547, 0.826]}}], "broken_back_bonds_in_the_cell": 8}, "levels_eV": {"work_function_before_and_after": {"r²SCAN+rVV10": [5.13, 6.08], "RPBE": [4.84, 5.75], "rev-vdW-DF2": [5.27, 6.16]}, "its_change": {"r²SCAN+rVV10": 0.96, "RPBE": 0.91, "rev-vdW-DF2": 0.89}}, "other_structures": {"others_that_r²SCAN+rVV10_relaxed_to_within_0.01_to_0.2_eV_a_cell": 5, "some_with_other_sites_or_bonds (which needn't be the next lowest)": [{"r²SCAN+rVV10_energy_above_this_one_eV_a_cell": 3.25, "added_atoms": "8 F bonded to 2 W; 4 F bonded to 3 W. Broken bonds of the surface's own: 0."}]}, "structure": {"about": "Relaxed in r²SCAN+rVV10, in Cartesian Å, and without its 32 deepest atoms.", "cell": [[10.951, 0.0, 0.0], [-3.65, 10.325, 0.0], [0.0, 0.0, 27.0]], "added": ["F 5.21 6.04 13.93", "F 5.97 7.88 12.31", "F 3.56 7.03 12.08", "F 6.89 5.41 12.07", "F 4.39 4.58 11.99", "F 4.13 0.27 10.32", "F 1.33 8.02 10.28", "F 8.70 3.57 10.14", "F 6.84 0.96 10.13", "F 3.17 3.14 10.08", "F 6.98 8.76 10.06", "F 2.54 5.91 9.73"], "others": ["W 5.21 6.21 12.10", "O 5.39 6.33 10.19", "O 9.56 0.98 9.91", "O 1.39 0.87 9.89", "O 4.14 8.72 9.89", "O -1.39 8.61 9.86", "O 0.47 3.50 9.86", "O -0.46 6.05 9.85", "O 5.82 3.64 9.81", "W 9.95 2.64 8.74", "W 8.13 0.06 8.73", "W -0.92 10.28 8.71", "W 6.32 5.27 8.70", "W 2.69 7.76 8.70", "W -0.01 7.71 8.70", "W 8.98 5.32 8.67", "W 5.44 7.81 8.67", "W 10.89 0.16 8.67", "W 1.76 2.53 8.66", "W 5.35 0.08 8.66", "W 7.17 2.71 8.65", "W 8.19 7.80 8.64", "W 0.88 5.11 8.63", "W 4.49 2.66 8.63", "W 4.55 6.47 6.52", "W 3.63 9.05 6.49", "W -0.01 3.88 6.49", "W 2.73 3.88 6.49", "W 6.37 1.30 6.49", "W 9.10 1.31 6.49", "W 5.44 3.90 6.49", "W 8.19 3.89 6.48", "W -1.84 9.03 6.48", "W 0.91 9.04 6.48", "W 6.37 9.06 6.48", "W 1.85 6.45 6.47", "W -0.94 6.45 6.47", "W 0.90 1.29 6.46", "W 3.63 1.29 6.45", "W 7.27 6.47 6.44"]}, "run_times": ["r²SCAN+rVV10 relaxation of the starting surface in our DFT code, with other functionals' single points (72 atoms): 5,032 s on 16 vCPUs (Intel Xeon).", "r²SCAN+rVV10 relaxations of a gas in our DFT code, with other functionals' single points, 8 runs (1 to 6 atoms): 29 to 1,851 s each on 8 vCPUs (AMD EPYC, Intel Xeon).", "relaxations with the treatment undone, on the learned potential PET-MAD-S (1.6): 21 s on 32 vCPUs (AMD EPYC).", "r²SCAN+rVV10 relaxations of the surfaces that products leave behind, in our DFT code, with other functionals' single points, 2 runs (71 to 79 atoms): 1,693 to 3,223 s each on 32 vCPUs (AMD EPYC, AMD EPYC 9755).", "basin hopping on the learned potentials PET-MAD-XS and PET-MAD-S (1.6), 2 runs (84 atoms): 1,060 to 1,622 s each on 16 vCPUs (AMD EPYC, Intel Xeon).", "random changes to structures, with no calculation, 2 runs: 5 to 6 s each on 4 vCPUs (Intel Xeon).", "relaxations with a learned potential, and not DFT, 4 runs (84 atoms): 2 to 36 s each on one shared H100.", "r²SCAN+rVV10 relaxations of a coverage's candidates in our DFT code, with other functionals' single points, 2 runs (84 atoms): 7,518 to 9,734 s each on 32 vCPUs (AMD EPYC 9755, Intel Xeon).", "a look for atoms to remove, on the learned potential PET-MAD-S (1.6): 41 s on 32 vCPUs (AMD EPYC 9755)."]}